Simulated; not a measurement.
{"material": "amorphous SiO₂/largely crystalline HfO₂ with an oxide layer of 75% Zr and 25% Ga", "family": "dipole layers between amorphous silica and largely crystalline hafnia", "design": {"dopant": "Ga", "codopant": "Zr", "share": 75}, "added_cations_1e14_per_cm2": {"Ga": 1.81, "Zr": 5.44}, "method": "Learned potentials made this structure. NEP89 quenched the two films, and PET-MAD relaxed them, and then, with every mass set to 25 u, melted the middle of the stack at 5000 K, held it at 3200 K for 4.5 ps, cooled it to 1400 K in 9 ps and then to 100 K, and relaxed it. r²SCAN at 500 eV (PAW, Γ point, dipole correction) then relaxed it for up to 12 steps, towards 0.12 eV/Å. Atoms tagged 0 stayed where the potentials put them, and those tagged 2 moved as one body. The undoped stacks' and crystalline oxides' values were calculated beforehand in the DFT code, with the same PAW files. A threshold shift is the vacuum step of a blank, which is the same stack with a layer of HfO₂, less this stack's.", "check_against_measurements": "This method missed its check: for six elements, differences between mean shifts were 0.32 V off, where 0.25 was allowed and predicting no change gives 0.44. That supports a large change's direction, and not its size. The other quantities are unchecked. No measured shift was compared for Ga. No measured shift was compared for Zr.", "limits": "There is no silicon channel, gate metal or fixed charge, and the layer was put at the interface by hand. The potentials have no explicit long-range electrostatics. PET-MAD's energies favour large dipoles more than r²SCAN's do, so it probably exaggerates differences between layers. The slab's free faces can set its gap. The melt's height is fixed by an assumed volume for each oxide, which the added thickness mostly repeats.", "note": "This is one small glass. Its step scatters from glass to glass by 0.6 to 1.2 V, depending on the layer, so only the mean of many is a prediction. A state's shares are as the DFT code divides it among the atoms, and another division would give other shares.", "zero_of_the_shifts": "The blank only adds HfO₂ to HfO₂, which should shift nothing, yet its vacuum step lies 0.26 ± 0.05 V from that of the stack with no layer, for an unknown cause. So the zero of these shifts is unsure by about that much, and those from the blank were mostly more negative than the measured ones. This layer's mean shift is negative from the blank and positive from the stack with no layer, so the calculation doesn't show which way it moves a threshold.", "threshold_shift_of_all_cells_V": {"mean": -0.152, "standard_error": 0.068, "cells": 128, "mean_from_the_stack_with_no_layer": 0.113}, "r2SCAN": {"vacuum_step_hafnia_less_silica_eV": -1.717, "slab_gap_eV": 4.084, "highest_filled_state_shares": {"O": 0.95, "Si": 0.05, "Hf": 0.0, "Zr": 0.0, "Ga": 0.0}, "lowest_empty_state_shares": {"O": 0.36, "Si": 0.0, "Hf": 0.26, "Zr": 0.37, "Ga": 0.02}, "threshold_shift_V": 0.427, "largest_force_left_eV_per_angstrom": 1.638, "dopants": {"Ga": {"effective_coordination_number": 4.33, "oxygen_bond_angstrom": 1.878, "share_of_its_oxygens_on_Si": 0.11, "share_of_its_oxygens_on_Hf": 0.56}, "Zr": {"effective_coordination_number": 5.5, "oxygen_bond_angstrom": 2.104, "share_of_its_oxygens_on_Si": 0.3, "share_of_its_oxygens_on_Hf": 0.48}}, "Si_O_Si_bridges": 43, "oxygens_on_one_Si": 10, "O_O_bonds": 0}, "structure_from_the_learned_potentials": {"cell_angstrom": [10.5, 10.5, 29.0], "elements": "O Si O Si O O O Si Si Si Si O O O O O O O Si O O O O O O O O Si Si O O O Si Si Si Si O O O O O Si O Si Si O O Si O O O Si Si Si O O Si O O O O O O O O O O Si Si O O Si O O O Hf Hf O O O O Hf Hf O O Hf O O O Hf Hf O Hf O O O O O O Hf Hf Hf O Hf Hf O O O O O O O O O Hf Hf Hf O O O O Hf Hf O O O Hf O O Hf O Hf Hf O Hf O O O O Hf O O O O O O Zr O O Zr O O Zr O Ga O Ga O O O O O Zr O O Zr Zr", "tags": "00011100100010000111001100100010110000110000111000011111110011111011111012211122112222122111112111222211121111111112222122222211112121212212222211111111111111111111111", "positions_angstrom": [[5.39, 8.342, 5.698], [2.246, 3.444, 5.782], [2.34, 6.485, 7.766], [3.707, 8.707, 10.89], [9.056, 5.471, 10.31], [9.045, 10.227, 12.558], [1.194, 2.421, 5.065], [0.856, 8.887, 6.281], [7.678, 5.814, 9.48], [4.861, 2.137, 6.397], [2.404, 6.354, 6.137], [0.125, 1.775, 7.39], [9.939, 9.845, 10.173], [1.341, 10.381, 5.843], [5.27, 7.155, 8.014], [6.27, 3.005, 6.409], [5.158, 4.375, 8.257], [3.264, 3.454, 9.858], [2.538, 0.692, 12.192], [6.747, 10.04, 13.824], [3.773, 2.955, 5.49], [7.704, 4.504, 8.292], [8.106, 1.902, 16.543], [4.01, 6.003, 14.761], [3.962, 6.274, 5.768], [1.108, 8.76, 7.878], [2.616, 8.058, 9.873], [6.443, 4.4, 7.261], [5.823, 9.786, 6.312], [7.312, 9.922, 5.723], [8.458, 1.604, 9.692], [1.628, 7.661, 5.542], [7.553, 4.854, 12.061], [7.312, 2.164, 10.687], [0.986, 2.712, 8.37], [5.941, 8.342, 8.869], [6.418, 5.698, 6.269], [5.719, 9.681, 7.941], [3.366, 10.281, 11.102], [0.057, 8.099, 12.141], [4.353, 1.982, 7.948], [0.433, 1.247, 5.886], [5.031, 0.62, 5.838], [8.786, 10.09, 6.276], [10.312, 9.65, 11.755], [5.224, 8.625, 10.258], [3.836, 7.781, 12.22], [1.553, 7.498, 8.78], [9.752, 8.802, 6.013], [9.444, 0.815, 5.424], [1.853, 4.984, 5.447], [2.61, 3.783, 11.343], [0.13, 5.133, 10.04], [7.744, 0.509, 13.044], [1.07, 0.038, 12.256], [2.376, 2.295, 11.922], [9.191, 1.905, 15.302], [5.894, 2.589, 10.011], [0.121, 3.906, 9.017], [8.699, 10.322, 7.891], [7.394, 7.41, 9.086], [6.705, 5.592, 10.817], [6.231, 4.361, 15.975], [0.465, 6.603, 9.481], [0.654, 1.466, 9.499], [2.088, 3.343, 7.381], [1.187, 4.642, 11.184], [9.648, 0.602, 9.172], [4.652, 3.088, 9.101], [7.968, 3.397, 11.517], [6.369, 4.762, 13.199], [5.295, 6.881, 6.412], [6.058, 0.462, 20.269], [7.599, 0.483, 23.931], [7.271, 9.233, 22.118], [4.554, 5.496, 19.807], [7.282, 0.286, 17.957], [0.595, 7.508, 20.237], [10.04, 0.488, 23.88], [4.742, 9.239, 21.922], [3.373, 0.582, 13.563], [4.125, 0.394, 15.338], [0.909, 3.983, 22.407], [2.348, 3.981, 23.933], [4.79, 7.487, 23.88], [8.745, 5.733, 23.507], [5.999, 0.294, 16.246], [7.599, 3.983, 23.935], [2.022, 2.233, 22.119], [10.26, 2.034, 19.72], [6.695, 8.848, 15.381], [3.993, 3.642, 18.608], [7.002, 7.071, 18.481], [3.159, 8.709, 18.965], [2.349, 0.482, 23.933], [10.228, 0.677, 15.413], [4.462, 2.432, 16.11], [0.753, 0.441, 20.324], [7.271, 2.234, 22.12], [3.494, 5.732, 23.508], [3.494, 9.231, 23.507], [6.159, 3.984, 22.408], [5.226, 5.963, 17.997], [9.828, 5.778, 19.716], [10.03, 9.266, 19.716], [2.021, 9.233, 22.118], [2.588, 0.496, 16.481], [2.78, 6.572, 16.83], [5.871, 4.037, 20.382], [0.31, 5.878, 17.967], [6.413, 2.141, 18.27], [3.725, 0.968, 19.076], [9.065, 8.329, 14.673], [2.707, 5.94, 19.607], [5.11, 2.255, 19.757], [0.908, 0.483, 22.407], [8.745, 2.233, 23.508], [10.04, 3.988, 23.877], [9.994, 2.24, 21.923], [8.581, 7.953, 19.462], [7.6, 7.483, 23.932], [0.909, 7.483, 22.405], [8.744, 9.233, 23.507], [2.349, 7.481, 23.931], [9.993, 9.242, 21.921], [9.993, 5.742, 21.922], [4.763, 9.364, 19.753], [0.421, 8.899, 17.932], [7.088, 7.11, 16.488], [1.874, 7.304, 18.474], [2.021, 5.731, 22.118], [2.725, 2.103, 17.619], [6.159, 7.483, 22.407], [6.16, 9.106, 18.326], [6.158, 0.482, 22.406], [0.148, 3.99, 20.225], [7.272, 5.732, 22.121], [10.04, 7.488, 23.878], [1.292, 8.256, 15.024], [3.494, 2.232, 23.509], [4.744, 2.238, 21.924], [4.789, 3.987, 23.88], [4.79, 0.484, 23.879], [4.743, 5.741, 21.923], [8.236, 1.768, 13.979], [0.834, 2.241, 18.148], [0.525, 4.833, 16.052], [8.908, 0.546, 19.204], [6.368, 7.234, 14.035], [7.414, 5.73, 14.933], [8.283, 9.572, 16.722], [10.01, 3.276, 15.37], [10.254, 9.318, 15.965], [9.317, 5.883, 15.508], [6.317, 2.552, 16.441], [2.356, 3.889, 16.514], [3.027, 7.619, 15.312], [4.445, 8.838, 15.406], [8.061, 5.451, 18.994], [5.659, 7.39, 20.19], [8.651, 5.662, 12.98], [3.64, 4.719, 12.136], [4.779, 6.157, 12.936], [1.151, 5.661, 14.397], [6.913, 1.049, 11.772], [10.248, 6.938, 13.758], [4.159, 4.848, 16.556]]}, "structure_after_r2SCAN": {"cell_angstrom": [10.5, 10.5, 29.0], "elements": "O Si O Si O O O Si Si Si Si O O O O O O O Si O O O O O O O O Si Si O O O Si Si Si Si O O O O O Si O Si Si O O Si O O O Si Si Si O O Si O O O O O O O O O O Si Si O O Si O O O Hf Hf O O O O Hf Hf O O Hf O O O Hf Hf O Hf O O O O O O Hf Hf Hf O Hf Hf O O O O O O O O O Hf Hf Hf O O O O Hf Hf O O O Hf O O Hf O Hf Hf O Hf O O O O Hf O O O O O O Zr O O Zr O O Zr O Ga O Ga O O O O O Zr O O Zr Zr", "tags": "00011100100010000111001100100010110000110000111000011111110011111011111012211122112222122111112111222211121111111112222122222211112121212212222211111111111111111111111", "positions_angstrom": [[5.39, 8.342, 5.698], [2.246, 3.444, 5.782], [2.34, 6.485, 7.766], [3.692, 8.635, 10.914], [9.026, 5.453, 10.336], [8.868, 10.406, 12.728], [1.194, 2.421, 5.065], [0.856, 8.887, 6.281], [7.644, 5.776, 9.523], [4.861, 2.137, 6.397], [2.404, 6.354, 6.137], [0.125, 1.775, 7.39], [9.678, 9.895, 10.269], [1.341, 10.381, 5.843], [5.27, 7.155, 8.014], [6.27, 3.005, 6.409], [5.158, 4.375, 8.257], [3.169, 3.418, 9.839], [2.357, 0.566, 12.226], [6.412, 9.804, 13.682], [3.773, 2.955, 5.49], [7.704, 4.504, 8.292], [7.134, 1.538, 16.635], [3.329, 5.567, 14.929], [3.962, 6.274, 5.768], [1.108, 8.76, 7.878], [2.603, 8.063, 9.862], [6.443, 4.4, 7.261], [5.823, 9.786, 6.312], [7.312, 9.922, 5.723], [8.351, 1.664, 9.669], [1.628, 7.661, 5.542], [7.2, 4.736, 12.132], [7.182, 2.117, 10.69], [0.986, 2.712, 8.37], [5.941, 8.342, 8.869], [6.418, 5.698, 6.269], [5.719, 9.681, 7.941], [3.31, 10.179, 11.24], [-0.451, 8.111, 12.273], [4.353, 1.982, 7.948], [0.433, 1.247, 5.886], [5.031, 0.62, 5.838], [8.786, 10.09, 6.276], [10.008, 9.676, 11.849], [5.191, 8.624, 10.251], [3.742, 7.62, 12.187], [1.553, 7.498, 8.78], [9.752, 8.802, 6.013], [9.444, 0.815, 5.424], [1.853, 4.984, 5.447], [2.467, 3.653, 11.327], [0.086, 5.121, 10.052], [7.371, 0.41, 13.034], [0.897, -0.108, 12.238], [2.242, 2.156, 11.875], [8.293, 1.863, 15.482], [5.784, 2.616, 10.045], [0.121, 3.906, 9.017], [8.699, 10.322, 7.891], [7.366, 7.384, 9.149], [6.608, 5.49, 10.79], [5.491, 4.073, 16.073], [0.485, 6.589, 9.517], [0.562, 1.454, 9.513], [2.088, 3.343, 7.381], [1.079, 4.553, 11.213], [9.546, 0.63, 9.208], [4.589, 3.106, 9.09], [7.763, 3.31, 11.638], [5.967, 4.61, 13.221], [5.295, 6.881, 6.412], [4.885, -0.015, 20.42], [6.442, -0.017, 24.044], [6.114, 8.733, 22.23], [3.546, 5.028, 19.868], [6.321, -0.175, 17.985], [-0.42, 7.049, 20.352], [8.883, -0.012, 23.993], [3.586, 8.74, 22.034], [3.013, 0.474, 13.694], [3.296, -0.241, 15.457], [-0.248, 3.483, 22.519], [1.191, 3.482, 24.046], [3.633, 6.988, 23.992], [7.588, 5.233, 23.619], [5.225, -0.49, 16.209], [6.442, 3.483, 24.048], [0.865, 1.733, 22.231], [9.2, 1.552, 19.841], [6.608, 8.605, 15.254], [2.971, 3.234, 18.637], [6.031, 6.58, 18.487], [2.319, 8.192, 18.871], [1.192, -0.018, 24.045], [9.472, 0.778, 15.649], [3.684, 2.062, 16.257], [-0.338, -0.056, 20.455], [6.114, 1.735, 22.232], [2.337, 5.233, 23.62], [2.338, 8.732, 23.619], [5.002, 3.485, 22.52], [4.24, 5.535, 18.031], [8.743, 5.321, 19.806], [8.961, 8.788, 19.829], [0.864, 8.733, 22.231], [1.602, 0.093, 16.448], [1.601, 6.018, 16.904], [4.776, 3.536, 20.488], [-0.666, 5.438, 18.118], [5.408, 1.624, 18.396], [2.627, 0.581, 19.07], [8.492, 8.492, 14.766], [1.708, 5.499, 19.765], [4.011, 1.759, 19.836], [-0.249, -0.017, 22.52], [7.588, 1.734, 23.621], [8.883, 3.489, 23.989], [8.837, 1.74, 22.035], [7.616, 7.324, 19.599], [6.443, 6.983, 24.045], [-0.248, 6.984, 22.517], [7.588, 8.733, 23.62], [1.192, 6.982, 24.043], [8.836, 8.742, 22.034], [8.836, 5.242, 22.034], [3.83, 8.778, 19.874], [-0.441, 8.552, 18.134], [6.462, 6.805, 16.587], [0.885, 6.867, 18.649], [0.864, 5.232, 22.231], [1.685, 1.68, 17.62], [5.002, 6.983, 22.519], [5.327, 8.641, 18.541], [5.001, -0.017, 22.519], [-0.947, 3.509, 20.341], [6.115, 5.232, 22.233], [8.883, 6.988, 23.99], [0.401, 8.114, 15.211], [2.337, 1.732, 23.621], [3.587, 1.739, 22.037], [3.632, 3.487, 23.992], [3.633, -0.015, 23.991], [3.586, 5.242, 22.036], [7.526, 1.684, 14.058], [-0.158, 1.718, 18.298], [-0.191, 4.76, 16.17], [7.831, 0.066, 19.384], [5.962, 6.931, 14.207], [6.919, 5.33, 15.116], [7.711, 9.325, 16.947], [8.741, 3.429, 15.672], [9.723, 9.397, 16.223], [8.756, 6.015, 15.59], [5.474, 2.341, 16.657], [1.407, 3.41, 16.43], [1.936, 6.975, 15.328], [3.11, 8.342, 15.205], [7.033, 4.907, 18.974], [4.632, 6.88, 20.3], [8.227, 5.55, 13.116], [3.448, 4.564, 12.193], [4.327, 6.019, 13.19], [0.594, 5.697, 14.527], [6.73, 0.9, 11.642], [9.638, 6.977, 13.872], [3.296, 4.312, 16.581]]}, "run_times": ["melt and quench of 2 cells with the learned potential PET-MAD, 64 runs (167 atoms): 3,161 to 8,061 s each on 4 vCPUs (AMD EPYC).", "r²SCAN relaxation, 128 runs (167 atoms): 102 to 1,540 s each on 16 vCPUs (AMD EPYC, Intel Xeon).", "HSE06 single point, 4 runs (167 atoms): 429 to 644 s each on 16 vCPUs (AMD EPYC)."]}